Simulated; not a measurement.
{"formula": "BaPd2AgIn4", "space_group": "R-3m", "property": "relaxed structure and formation energy", "method": {"name": "r²SCAN", "program": "dft", "known_error": "On alloys and other crystals with few anions or none in our tests, it missed measured formation enthalpies by 0.05 eV per atom and volumes by 1.5% on average. Its competing phases and elements may have used any of our builds. Put on one zero, their energies agreed within 0.13 meV per atom in nine of ten, but about one magnetic run in fifty ended in another state."}, "notes": ["A learned potential took the relaxation's first steps, and DFT finished it. No distortion of lower symmetry was looked for, except any that an order of spins or orbitals brings, so the crystal may be unstable against one.", "The hull is built from a list of measured and predicted phases of these elements, in the same method. Most of those were relaxed by a learned potential and then loosely by DFT, which in a few left the potential's cell as it was.", "In our tests the cohesive energies of 22 transition metals missed by 0.4 eV per atom on average, and a compound carries its elements' errors in proportion.", "The states at the Fermi level are averaged over about 0.1 eV.", "A label such as In1 counts that element's sites, in the structure's order.", "The formation energy is relative to bcc Ba, fcc Pd (ferromagnetic in r²SCAN, unlike the real metal; the moments lower that metal by about 10 meV per Pd atom), fcc Ag and tetragonal In.", "Our list of phases has no other structure of this formula, so none was compared."], "structure": {"cell": {"a": 4.638, "c": 31.096}, "sites": [["Ba", "3a", 0, 0, 0], ["Pd", "6c", 0, 0, 0.2247], ["Ag", "3b", 0, 0, 0.5], ["In", "6c", 0, 0, 0.1302], ["In", "6c", 0, 0, 0.4076]], "relaxed_in": "r²SCAN", "before_relaxation": {"source": "a calculated one from the Alexandria database", "space_group": "R-3m", "cell": {"a": 4.681, "c": 31.155}, "sites": [["Ba", "3a", 0, 0, 0], ["Pd", "6c", 0, 0, 0.2255], ["Ag", "3b", 0, 0, 0.5], ["In", "6c", 0, 0, 0.13], ["In", "6c", 0, 0, 0.4061]]}}, "values": {"formation_energy_eV_per_atom": -0.463, "energy_above_hull_meV_per_atom": 79, "cohesive_energy_eV_per_atom": 3.3, "band_gap_eV": 0.0, "states_at_fermi_level_per_eV_per_atom": 0.41, "unenhanced_sommerfeld_coefficient_mJ_per_K2_per_mol_of_atoms": 0.98, "density_g_per_cm3": 7.89, "volume_Å3_per_atom": 24.14, "magnetic_order": "none", "dimensions_of_bonding": 3, "is_polar": false, "nearest_neighbours_Å": {"Pd–In": 2.76, "Ag–In": 2.87, "Ba–In": 3.54}, "neighbours": {"Ba": "6 In at 3.54 Å", "Pd": "7 In (3 at 2.76, 3 at 2.88 and 1 at 2.94 Å) and 3 Ag at 3.23 Å", "Ag": "8 In (2 at 2.87 and 6 at 2.91 Å) and 6 Pd at 3.23 Å", "In1": "4 Pd (3 at 2.76 and 1 at 2.94 Å), 3 Ag at 2.91 Å and 3 In at 3.19 Å", "In2": "1 Ag at 2.87 Å, 3 Pd at 2.88 Å, 3 In at 3.19 Å and 3 Ba at 3.54 Å"}, "lowest_mixture_of_other_formulas": [{"formula": "BaPdIn2", "space_group": "Cmcm", "share_of_atoms": 0.333, "formation_energy_eV_per_atom": -0.685, "structure_is_from": "the Materials Project"}, {"formula": "BaPd2In5", "space_group": "Immm", "share_of_atoms": 0.333, "formation_energy_eV_per_atom": -0.594, "structure_is_from": "Alexandria"}, {"formula": "Pd2In3", "space_group": "P-3m1", "share_of_atoms": 0.208, "formation_energy_eV_per_atom": -0.556, "structure_is_from": "the Materials Project"}, {"formula": "Ag", "share_of_atoms": 0.125}], "energy_above_that_mixture_meV_per_atom": 79}, "notes_on_the_results": {"notes": ["No lower state came from starting with parallel or opposed spins."]}, "run_times": {"relaxation_and_ground_state": ["The learned potential PET-MAD, first guess at the structure, which DFT may not use (8 atoms): 9 s on 4 vCPUs (AMD EPYC).", "r²SCAN single point, 8 runs (8 atoms): from 8 s (242 k-points, light settings) to 30 s (578 k-points) on 4 vCPUs, summing to 2.0 min.", "r²SCAN single point, 4 runs (16 atoms, spin-polarised, light settings): from 7 s (121 k-points) to 12 s (128 k-points) on 16 vCPUs (AMD EPYC), summing to 36 s.", "r²SCAN relaxation (8 atoms, 256 k-points, 5 steps): 10 s on 16 vCPUs (Intel Xeon).", "r²SCAN single point with band energies (8 atoms, 338 k-points, bands at 150 k-points): 7 s on 16 vCPUs (AMD EPYC).", "Together these used 23 vCPU-minutes."]}}